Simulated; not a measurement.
{"formula": "Ba3LaScS6", "space_group": "R-3c", "property": "Seebeck coefficient against doping and temperature", "of": {"carriers": "electrons"}, "method": {"name": "Boltzmann equation at a constant relaxation time, on HSE06's bands with spin–orbit coupling, as our own script fitted them to its levels and r²SCAN's", "program": "The DFT code and BoltzTraP2 26.3.1", "known_error": "In our only tests with gaps over 1 eV in r²SCAN, on three oxides and TiCoSb, whose gaps reach 2.2 eV, it fell short of all 14 measured coefficients, typically by a third. Our checks add no k-points between the lines that a note describes, so a value can occasionally be off by several times what they show, above all where many bands cross near an edge, as in a supercell."}, "notes": ["Each mass is that of one parabolic band with as many electrons and the same conductivity or Seebeck coefficient.", "While one sign of carrier conducts, the coefficient depends on how the relaxation time changes with energy, and not on its length. The second set of values has scattering in proportion to the density of states, which in doped crystals missed measurements by more, nearly always falling short, and sometimes had the wrong sign.", "The highest power factor is sought among the dopings of 10¹⁷ to 10²¹ per cm³ that give the coefficient the carriers' own sign, and leave the Fermi level within 0.5 eV of the gap.", "Doping only moves the Fermi level in the static crystal's bands, which is crude at 10²¹ per cm³. Phonon drag and polarons are left out, and whether the crystal can be so doped or so heated isn't calculated.", "The remaining notes are on the crystal's structure and ground state.", "The gap in r²SCAN+rVV10 is typically 20 to 30% too narrow, by our tests."], "caution": "Some of these results are doubtful; see the notes after them.", "structure": {"cell": {"a": 12.09, "c": 14.207}, "sites": [["Ba", "18e", 0.3749, 0, 0.25], ["La", "6a", 0, 0, 0.25], ["Sc", "6b", 0, 0, 0], ["S", "36f", 0.0241, 0.1827, 0.3899]], "relaxed_in": "r²SCAN+rVV10", "starting_structure": "a guess, made by putting other elements into another crystal's structure, and relaxing or resizing it with learned potentials"}, "values": {"net_doping_per_cm3": [1e+18, 1e+19, 1e+20, 1e+21], "seebeck_coefficient_microvolt_per_K": {"300 K": [-669, -471, -272, -73], "600 K": [-712, -513, -314, -107], "900 K": [-730, -532, -333, -125]}, "seebeck_coefficient_with_scattering_by_density_of_states_microvolt_per_K": {"300 K": [-682, -484, -287, -101], "600 K": [-739, -540, -341, -135], "900 K": [-754, -556, -356, -144]}, "seebeck_coefficient_by_axis_microvolt_per_K": {"a": {"300 K": [-635, -437, -236, -23], "600 K": [-671, -473, -273, -70], "900 K": [-705, -506, -308, -118]}, "c": {"300 K": [-674, -476, -277, -77], "600 K": [-716, -517, -318, -110], "900 K": [-733, -534, -335, -125]}}, "conductivity_over_relaxation_time_1e18_per_ohm_m_s": {"300 K": [0.023, 0.23, 2.3, 21], "600 K": [0.021, 0.21, 2.1, 20], "900 K": [0.02, 0.2, 2.0, 18]}, "conductivity_over_relaxation_time_by_axis_1e18_per_ohm_m_s": {"a": {"300 K": [0.0044, 0.044, 0.43, 2.4], "600 K": [0.003, 0.03, 0.29, 1.9], "900 K": [0.0024, 0.024, 0.23, 1.8]}, "c": {"300 K": [0.061, 0.61, 6.1, 58], "600 K": [0.058, 0.58, 5.8, 55], "900 K": [0.055, 0.55, 5.5, 51]}}, "fermi_level_above_the_conduction_band_bottom_eV": {"300 K": [-0.15, -0.09, -0.03, 0.08], "600 K": [-0.33, -0.21, -0.09, 0.07], "900 K": [-0.53, -0.35, -0.17, 0.06]}, "conductivity_mass_in_electron_masses": {"300 K": [1.2, 1.2, 1.2, 1.3], "600 K": [1.3, 1.3, 1.3, 1.4], "900 K": [1.4, 1.4, 1.4, 1.5]}, "seebeck_mass_in_electron_masses": {"300 K": [3.9, 3.9, 3.8, 2.5], "600 K": [2.7, 2.7, 2.6, 2.0], "900 K": [2.1, 2.1, 2.0, 1.6]}, "highest_power_factor_over_relaxation_time_1e10_W_per_m_K2_s": {"300 K": 21, "600 K": 30, "900 K": 34}, "doping_at_that_power_factor_per_cm3": {"300 K": 3e+20, "600 K": 4e+20, "900 K": 5e+20}, "seebeck_coefficient_at_that_power_factor_microvolt_per_K": {"300 K": -178, "600 K": -185, "900 K": -190}, "gap_of_these_bands_eV": 2.95}, "ground_state": {"method": "r²SCAN+rVV10", "program": "dft", "energy_above_hull_meV_per_atom": 0, "magnetic_order": "none"}, "notes_on_the_results": {"notes": ["The bands are r²SCAN's, corrected by a fit to HSE06's own levels at 34 k-points. Near the edges the fit misses a point that is left out of it by about 4 meV, on average.", "The bands have a gap of 2.95 eV, against a gap of 2.36 eV in r²SCAN with spin–orbit coupling. HSE06 places f bands only roughly, so these results would be unreliable if the narrow f bands of La lay near a band edge, which this calculation doesn't tell.", "Within 0.3 eV of their bottom, the conduction bands have minima at the zone-boundary point k = (0.5, 0.5, 0) (one valley). Here k is in the reciprocal axes of the conventional cell. Valleys with a barrier of under 15 meV between them count as one. Where two bands cross, the interpolation can make the crossing look like a valley.", "The sums count the calculated bands' states within 1.2 eV of the band edges, with BoltzTraP2's limit on the Fermi function's argument (fd._FD_XMAX) set to 60. For the second set, our script finds the mean squared velocity at each energy in bins of 0.005 meV, on up to eight randomly shifted k-meshes.", "BoltzTraP2 interpolated the bands from 1,592 k-points that symmetry leaves distinct, and misses further points near the edges by about 1 meV. The crystal's lattice planes lie up to 8.4 Å apart, so each k-point near a band edge was put on a line of 16 across the zone, at right angles to those planes. As a check, the sums were repeated with lines of half as many, with other random shifts. That changes the given tables of Seebeck coefficients and conductivities by 2% or less, with a coefficient's size taken as at least 86 μV/K and at most 500.", "The values without an axis are for grains of all orientations side by side. It can conduct under 5% as well in the plane of a and b as it does at best, so the coefficient there is of little use."]}, "run_times": {"this_property": ["r²SCAN single point, 2 runs (22 atoms): 15 s (3×3×3 k-mesh) and 33 s (80 k-points) on 4 vCPUs (AMD EPYC).", "r²SCAN single point with band energies, 3 runs (22 atoms, 3×3×3 k-mesh): from 11 s (bands at 19 k-points) to 14 s (bands at 27 k-points) on 16 vCPUs (AMD EPYC), summing to 38 s.", "r²SCAN+SOC single point with band energies, 8 runs (22 atoms, 3×3×3 k-mesh): from 15 s (bands at 13 k-points) to 95 s (bands at 55 k-points) on 16 vCPUs, summing to 7.1 min.", "Gaussian-process model of a hybrid's correction to the bands, 3 runs: 1 to 3 s each on 4 vCPUs (AMD EPYC), summing to 6 s.", "HSE06+SOC single point with band energies, 3 runs (22 atoms, 2×2×2 k-mesh, light settings): from 2.4 min (bands at 9 k-points) to 6.2 min (bands at 12 k-points) on 32 vCPUs, summing to 14 min.", "r²SCAN+SOC single point with band energies, 18 runs (22 atoms, 3×3×3 k-mesh): from 77 s (bands at 76 k-points) to 7.6 min (bands at 75 k-points) on 16 vCPUs (Intel Xeon), summing to 70 min.", "BoltzTraP2, band interpolation and Boltzmann transport, 2 runs (22 atoms, 23 bands): 26 s (785 irreducible k-points) and 44 s (1,592 irreducible k-points) on 4 vCPUs (Intel Xeon).", "BoltzTraP2, band interpolation and search for valleys (22 atoms, 23 bands, 236 irreducible k-points): 3 s on 4 vCPUs (Intel Xeon).", "Together these used 28 vCPU-hours."]}}